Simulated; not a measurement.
{"formula": "PbS2O3", "space_group": "Pbca", "property": "relaxed structure and formation energy", "method": {"name": "r²SCAN+rVV10", "program": "dft", "known_error": "On layered crystals in our tests, it missed measured formation enthalpies by 0.08 eV per atom and volumes by 1.9% on average. Its competing phases and elements may have used any of our builds. Put on one zero, their energies agreed within 0.13 meV per atom in nine of ten, but about one magnetic run in fifty ended in another state."}, "notes": ["A learned potential took the relaxation's first steps, and DFT finished it. No distortion of lower symmetry was looked for, except any that an order of spins or orbitals brings, so the crystal may be unstable against one.", "The values with spin–orbit coupling rest on a further run, with no atom moved. All the others leave it out. In our tests on four compounds of Pb, formation energies lay 0.12 eV per atom below measured enthalpies on average without the coupling, and 0.03 below with it.", "The hull is built from a list of measured and predicted phases of these elements, in the same method. Most of those were relaxed by a learned potential and then loosely by DFT, which in a few left the potential's cell as it was.", "Without spin–orbit coupling, which lowers free atoms of Tl, Pb, Bi and Po, the cohesive energy is too high.", "A label such as S1 counts that element's sites, in the structure's order.", "The formation energy is relative to fcc Pb, orthorhombic S₈ and O₂ molecules.", "Our list of phases has no other structure of this formula, so none was compared.", "The gap in r²SCAN+rVV10 is typically 20 to 30% too narrow, by our tests.", "With spin–orbit coupling a gap in r²SCAN+rVV10 is usually too narrow, so it needn't be nearer the real one than the gap without."], "caution": "Some of these results are doubtful; see the notes after them.", "structure": {"cell": {"a": 6.865, "b": 16.061, "c": 7.136}, "sites": [["Pb", "8c", 0.1592, 0.1203, 0.0199], ["S", "8c", 0.1641, 0.1047, 0.4977], ["S", "8c", 0.2014, 0.7071, 0.3863], ["O", "8c", 0.0355, 0.0698, 0.3518], ["O", "8c", 0.0497, 0.1288, 0.663], ["O", "8c", 0.1768, 0.5462, 0.5446]], "relaxed_in": "r²SCAN+rVV10", "before_relaxation": {"source": "a calculated one from the Materials Project", "space_group": "Pbca", "cell": {"a": 7.077, "b": 16.435, "c": 7.322}, "sites": [["Pb", "8c", 0.1545, 0.123, 0.0285], ["S", "8c", 0.171, 0.1068, 0.5008], ["S", "8c", 0.196, 0.7083, 0.3923], ["O", "8c", 0.0396, 0.0766, 0.3576], ["O", "8c", 0.0657, 0.1293, 0.6671], ["O", "8c", 0.1741, 0.5478, 0.5364]]}}, "values": {"formation_energy_eV_per_atom": -1.207, "energy_above_hull_meV_per_atom": 81, "cohesive_energy_eV_per_atom": 4.17, "band_gap_eV": 3.99, "gap_is_direct": false, "least_direct_gap_eV": 4.07, "density_g_per_cm3": 5.39, "volume_Å3_per_atom": 16.39, "magnetic_order": "none", "formation_energy_with_spin_orbit_eV_per_atom": -1.15, "band_gap_with_spin_orbit_eV": 3.4, "least_direct_gap_with_spin_orbit_eV": 3.4, "dimensions_of_bonding": 2, "is_polar": false, "nearest_neighbours_Å": {"S–O": 1.47, "S–S": 2.05, "Pb–O": 2.64}, "neighbours": {"Pb": "6 O at 2.64 to 2.99 Å and 3 S (1 at 2.92, 1 at 3.08 and 1 at 3.11 Å) [3 more S at 3.41 to 3.48 Å]", "S1": "3 O (1 at 1.47 and 2 at 1.48 Å) and 1 S at 2.05 Å", "S2": "1 S at 2.05 Å and 3 Pb (1 at 2.92, 1 at 3.08 and 1 at 3.11 Å)", "O1": "1 S at 1.48 Å and 2 Pb at 2.64 and 2.86 Å", "O2": "1 S at 1.47 Å and 2 Pb at 2.66 and 2.99 Å", "O3": "1 S at 1.48 Å and 2 Pb at 2.64 and 2.68 Å"}, "lowest_mixture_of_other_formulas": [{"formula": "PbSO4", "space_group": "Pnma", "share_of_atoms": 0.75, "formation_energy_eV_per_atom": -1.642}, {"formula": "S", "share_of_atoms": 0.167}, {"formula": "PbS", "space_group": "Fm-3m", "share_of_atoms": 0.083, "formation_energy_eV_per_atom": -0.671, "structure_is_from": "the Materials Project"}], "energy_above_that_mixture_meV_per_atom": 81}, "measured": ["Measured: density 5.18 g/cm³.", "Measured: density 5.18 g/cm³ (298 K).", "Measured: formation enthalpy -150.1 kcal/mol (298 K).", "Measured: formation enthalpy -661.3 kJ/mol (298.15 K).", "Measured: volume 16.67 Å³/atom (293 K, diffraction).", "Measured: volume 16.68 Å³/atom (293 K, diffraction)."], "notes_on_the_results": {"notes": ["Through its 6 O, Pb shares edges with 1 Pb and 1 S, and corners with 4 Pb (Pb–O–Pb 119 to 132°) and 4 S. Through its 3 O, S1 shares an edge with 1 Pb, and corners with 4 Pb.", "The strongest bonds, judged by their lengths, form layers, and the shortest contact between those is Pb–S at 3.08 Å.", "The relaxed crystal is itself among the listed phases, one from the Materials Project, and the Materials Project or the COD lists a sample in its space group.", "No moments survive from a start with parallel spins.", "The band gap is indirect, from Γ to a point near k = (0.25, 0, 0.31). The least direct gap lies at a point near k = (0.17, 0.17, 0.28). Here k is in the reciprocal axes of the conventional cell.", "Its band edges weren't searched for again with spin–orbit coupling, so its gap with that may be too wide."]}, "run_times": {"relaxation_and_ground_state": ["The learned potential PET-MAD, first guess at the structure, which DFT may not use (48 atoms): 11 s on 4 vCPUs (Intel Xeon).", "r²SCAN+rVV10 single point, 2 runs (48 atoms): 18 s (8 k-points) and 66 s (18 k-points, spin-polarised) on 4 vCPUs (Intel Xeon 6975P-C).", "r²SCAN+rVV10 relaxation, 2 runs (48 atoms): 3 s (60 k-points, 2 steps) and 6 s (18 k-points, 11 steps) on one H100 GPU.", "r²SCAN+rVV10 single point with band energies, 2 runs (48 atoms, 18 k-points): 3 s (bands at 37 k-points) and 3 s (bands at 29 k-points) on one H100 GPU.", "r²SCAN+rVV10 single point with band energies (48 atoms, 18 k-points, bands at 10 k-points): 91 s on 4 vCPUs (Intel Xeon Platinum 8259CL).", "r²SCAN+rVV10+SOC single point with band energies (48 atoms, 8 k-points, bands at 16 k-points): 96 s on 16 vCPUs (Intel Xeon).", "Together these used 38 vCPU-minutes and 16 s of an H100."]}}